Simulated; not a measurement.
{"formula": "Ra4ScWReO12", "space_group": "R3m", "property": "electric field gradients and quadrupole couplings", "method": {"name": "r²SCAN", "program": "dft", "known_error": "In our tests on 74 crystals, 83 quadrupole couplings of various elements lay typically 10% from the measured ones, and within 25% four times in five, though small ones can be far off."}, "notes": ["The gradients are for atoms at rest. Vzz is the tensor's principal value of largest size. A coupling is the size of eQVzz/h, for the isotope's tabulated quadrupole moment Q (Stone, IAEA, INDC(NDS)-0833, 2021). A site's number counts its element's sites in the structure's order. The gradients are calculated with harder PAW data than usual, which can change the gradients at elements other than Re by about a tenth.", "Spin–orbit coupling is left out, which can move the gradients at and beside W and Re. In our tests it moved some heavy elements' by next to nothing, and Bi's in Bi₂Se₃ by over half.", "The remaining notes are on the crystal's structure and ground state.", "Nearly all the compounds of Ra from which the hull is built are copies of like elements' compounds, so a missing competing phase is likelier than usual.", "The gap in r²SCAN is typically 20 to 30% too narrow, by our tests.", "With spin–orbit coupling a gap in r²SCAN is usually too narrow, so it needn't be nearer the real one than the gap without."], "structure": {"cell": {"a": 5.858, "c": 28.499}, "sites": [["Ra", "3a", 0, 0, 0], ["Ra", "3a", 0, 0, 0.1566], ["Ra", "3a", 0, 0, 0.4209], ["Ra", "3a", 0, 0, 0.582], ["Sc", "3a", 0, 0, 0.2927], ["W", "3a", 0, 0, 0.7105], ["Re", "3a", 0, 0, 0.8716], ["O", "9b", 0.1557, 0.8443, 0.7431], ["O", "9b", 0.1557, 0.8443, 0.913], ["O", "9b", 0.1728, 0.8272, 0.3322], ["O", "9b", 0.1813, 0.8187, 0.5046]], "relaxed_in": "r²SCAN", "starting_structure": "a guess, made by putting other elements into another crystal's structure, with its cell estimated from like compounds, by learned potentials and a fit to DFT's volumes"}, "values": {"sites": {"Ra1": {"Vzz_1e21_V_per_m2": -0.35, "asymmetry": 0.0}, "Ra2": {"Vzz_1e21_V_per_m2": -2.58, "asymmetry": 0.0}, "Ra3": {"Vzz_1e21_V_per_m2": 8.83, "asymmetry": 0.0}, "Ra4": {"Vzz_1e21_V_per_m2": -5.78, "asymmetry": 0.0}, "Sc": {"Vzz_1e21_V_per_m2": 0.8, "asymmetry": 0.0, "isotope": "45Sc", "quadrupole_coupling_size_MHz": 4.26, "highest_NQR_line_MHz": 0.914}, "W": {"Vzz_1e21_V_per_m2": 8.3, "asymmetry": 0.0}, "Re": {"Vzz_1e21_V_per_m2": 5.72, "asymmetry": 0.0, "Vzz_axis": "along c", "isotope": "187Re", "quadrupole_coupling_size_MHz": 268, "highest_NQR_line_MHz": 80.4}, "O1": {"Vzz_1e21_V_per_m2": -1.53, "asymmetry": 0.27, "isotope": "17O", "quadrupole_coupling_size_MHz": 0.95, "highest_NQR_line_MHz": 0.281}, "O2": {"Vzz_1e21_V_per_m2": 3.8, "asymmetry": 0.09, "isotope": "17O", "quadrupole_coupling_size_MHz": 2.35, "highest_NQR_line_MHz": 0.704}, "O3": {"Vzz_1e21_V_per_m2": 2.93, "asymmetry": 0.28, "isotope": "17O", "quadrupole_coupling_size_MHz": 1.81, "highest_NQR_line_MHz": 0.535}, "O4": {"Vzz_1e21_V_per_m2": 1.4, "asymmetry": 0.8, "isotope": "17O", "quadrupole_coupling_size_MHz": 0.869, "highest_NQR_line_MHz": 0.238}}}, "ground_state": {"method": "r²SCAN", "program": "dft", "energy_above_hull_meV_per_atom": 0, "magnetic_order": "none"}, "notes_on_the_results": {"notes": ["By Löwdin's projections, Re's d orbitals hold 4.51 electrons, and dxy + dx²−y² − (dxz + dyz)/2 − dz² is 0.00, with z along the axis of Vzz. These counts move charge from anions to cations, so they compare only between sites with like neighbours, and to about 0.03 electron. A positive imbalance makes Vzz more positive, but uneven p orbitals, which aren't counted, often outweigh it."]}, "run_times": {"this_property": ["r²SCAN single point with electric field gradients (19 atoms, 196 k-points, 800 eV cutoff): 3.1 min on 4 vCPUs (Intel Xeon).", "r²SCAN single point (19 atoms, 196 k-points): 97 s on 4 vCPUs (Intel Xeon).", "Together these used 19 vCPU-minutes."]}}